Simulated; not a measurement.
{"formula": "Bi2Mo2O9", "space_group": "P2_1/c", "property": "relaxed structure and ground state", "method": {"name": "r²SCAN+D3", "program": "dft", "in_general": "The crystal is relaxed with density functional theory in a plane-wave PAW code, using r²SCAN+D3, with spin. That is r²SCAN, a meta-GGA functional, with the D3(BJ) correction for dispersion forces. DFT starts from a learned potential's guess (PET-MAD or PET-OMat) where that lies near the starting structure, and from the starting structure too where the guess goes far. A few collinear magnetic orders are tried wherever a moment survives, and the relaxation keeps the starting symmetry unless such an order lowers it. All this is at 0 K, for perfectly ordered crystals, without zero-point energy, spin–orbit coupling or a Hubbard U. D3 adds an attraction between pairs of atoms, whose strength goes by their elements and their numbers of neighbours. It is used with Becke–Johnson damping and without its three-body term. D4 has one, but its pair terms differ too, since they depend on charges and have other fitted numbers. In the binding between layers, chains or molecules, that difference outweighed the triples in about half of 38 crystals that we compared. For some elements the pairs' strength can change abruptly with the number of neighbours, which put steps of up to 75 meV per atom in the energies of their measured crystals as we scaled the cells. Such steps turned up with Cr, Mn, Fe, Co, Ni, Ge, Mo, Tc, Ru, Pd, In, Sn, W, Re, Tl and Pb, though seldom with some of them.", "caveats": ["Spin–orbit coupling, which is left out, may narrow this gap. In our tests on 266 insulators with bismuth, pooled over methods from PBE and r²SCAN to hybrids and G₀W₀, it took 0.45 eV off the gap in the median, and up to 1.7."]}, "notes": ["The dispersion term of r²SCAN+D3 can change abruptly with an atom's number of neighbours. As we scaled measured crystals' cells, this put steps of up to 13 meV per atom in the energies of some with Mo. We didn't check this crystal or its elements' references for such a step. One could make its cell and energy wrong."], "caution": "Some of these results are doubtful; see the notes after them.", "structure": {"cell": {"a": 11.813, "b": 10.776, "c": 16.744, "beta": 134.66}, "sites": [["Bi", "4e", 0.004, 0.123, 0.2446], ["Bi", "4e", 0.3388, 0.6234, 0.2528], ["Bi", "4e", 0.3458, 0.6224, 0.6026], ["Bi", "4e", 0.3557, 0.1202, 0.5997], ["Mo", "4e", 0.0032, 0.6261, 0.9202], ["Mo", "4e", 0.0055, 0.6275, 0.5875], ["Mo", "4e", 0.3287, 0.6224, 0.9174], ["Mo", "4e", 0.3371, 0.1325, 0.9196], ["O", "4e", 0.0852, 0.2426, 0.6823], ["O", "4e", 0.085, 0.5073, 0.9005], ["O", "4e", 0.0954, 0.0074, 0.9077], ["O", "4e", 0.0981, 0.7423, 0.695], ["O", "4e", 0.1388, 0.2058, 0.0387], ["O", "4e", 0.1496, 0.0532, 0.5991], ["O", "4e", 0.1561, 0.5621, 0.6007], ["O", "4e", 0.1671, 0.6897, 0.0571], ["O", "4e", 0.2078, 0.512, 0.8081], ["O", "4e", 0.216, 0.2532, 0.9001], ["O", "4e", 0.2173, 0.7425, 0.9091], ["O", "4e", 0.2224, 0.0128, 0.819], ["O", "4e", 0.4329, 0.5444, 0.0449], ["O", "4e", 0.4448, 0.0639, 0.0549], ["O", "4e", 0.4543, 0.6946, 0.9064], ["O", "4e", 0.4573, 0.1895, 0.9024], ["O", "4e", 0.4685, 0.7368, 0.7525], ["O", "4e", 0.4742, 0.006, 0.7484]], "relaxed_in": "r²SCAN+D3", "starting_structure": "a measured one from the Crystallography Open Database", "before_relaxation": {"space_group": "P2_1/c", "cell": {"a": 11.899, "b": 10.813, "c": 16.86, "beta": 134.76}, "sites": [["Bi", "4e", 0.0027, 0.1232, 0.2441], ["Bi", "4e", 0.3408, 0.6228, 0.253], ["Bi", "4e", 0.345, 0.6229, 0.6033], ["Bi", "4e", 0.3566, 0.1209, 0.6002], ["Mo", "4e", 0.0053, 0.625, 0.9216], ["Mo", "4e", 0.0079, 0.6272, 0.5893], ["Mo", "4e", 0.3301, 0.623, 0.9173], ["Mo", "4e", 0.3365, 0.1321, 0.9209], ["O", "4e", 0.075, 0.241, 0.674], ["O", "4e", 0.079, 0.505, 0.899], ["O", "4e", 0.091, 0.006, 0.907], ["O", "4e", 0.098, 0.74, 0.694], ["O", "4e", 0.137, 0.2, 0.038], ["O", "4e", 0.143, 0.056, 0.595], ["O", "4e", 0.158, 0.563, 0.605], ["O", "4e", 0.168, 0.687, 0.056], ["O", "4e", 0.211, 0.512, 0.808], ["O", "4e", 0.214, 0.249, 0.899], ["O", "4e", 0.22, 0.743, 0.909], ["O", "4e", 0.227, 0.011, 0.823], ["O", "4e", 0.432, 0.546, 0.044], ["O", "4e", 0.436, 0.066, 0.053], ["O", "4e", 0.449, 0.692, 0.903], ["O", "4e", 0.453, 0.187, 0.903], ["O", "4e", 0.467, 0.739, 0.752], ["O", "4e", 0.472, 0.007, 0.745]]}}, "values": {"volume_Å3_per_atom": 14.58, "density_g_per_cm3": 6.61, "formation_energy_eV_per_atom": -1.876, "band_gap_eV": 2.95, "least_direct_gap_eV": 2.98, "magnetic_order": "none"}, "measured": ["The calculation began from the structure of COD 1529758 (Chen and Sleight, Journal of Solid State Chemistry, 1986)."], "notes_on_the_results": {"notes": ["Relaxed Bi₂Mo₂O₉: space group P2_1/c, 104 atoms in the primitive cell, 14.58 Å³ per atom, 6.61 g/cm³", "Neighbours: Bi1 has 8 O at 2.33 to 2.53 Å [BiO₈ square antiprism]. Bi2 and Bi3 have 8 O at 2.15 to 2.83 Å. Bi4 has 8 O at 2.18 to 2.87 Å. Mo1, Mo2, Mo3 and Mo4 have 4 O at 1.74 to 1.80 Å [MoO₄ tetrahedron, angles 105 to 116°]. O1, O7, O9, O13 and O16 have 1 Mo at 1.75 to 1.78 Å and 1 Bi at 2.31 to 2.49 Å (Mo–O–Bi 132 to 142°). O2, O3, O10, O11 and O14 have 1 Mo at 1.77 to 1.80 Å and 2 Bi (1 at 2.38 to 2.49 and 1 at 2.71 to 2.87 Å). O4, O6, O8, O12 and O15 have 1 Mo at 1.77 to 1.80 Å and 2 Bi at 2.45 to 2.72 Å. O5 has 1 Mo at 1.74 Å and 1 Bi at 2.73 Å (Mo–O–Bi 130°). O17 and O18 have 3 Bi at 2.15 to 2.20 Å. The shortest Bi–Bi distance is 3.55 Å, Bi–Mo 3.78 Å and Mo–Mo 3.85 Å.", "Formation energy: −1.876 eV per atom, from rhombohedral Bi (space group R-3m), bcc Mo (space group Im-3m) and O₂ molecules.", "D3's coefficients for Mo aren't steady in this crystal. As its lengths go from 85% to 102%, their change moves D3's energy by 20 meV per atom, by the program s-dftd3. In our tests of HSE06+D3, crystals in which it moved by over 8 meV per atom typically came out 2% larger in volume than in r²SCAN+rVV10, and others 3% smaller. So this cell and its energy may be false.", "Magnetism: no moments survive from a start with parallel spins.", "Band gap (r²SCAN+D3): 2.95 eV, indirect, from the zone-boundary point k = (0, 0, 0.5) to a point near k = (0.5, 0, −0.33). The least direct gap is 2.98 eV, at a point near k = (0.08, 0.02, 0.24). Spin–orbit coupling, which is left out, may narrow this gap. In our tests on 266 insulators with bismuth, pooled over methods from PBE and r²SCAN to hybrids and G₀W₀, it took 0.45 eV off the gap in the median, and up to 1.7. Here k is in the reciprocal axes of the conventional cell."], "on_the_method": {"caveats": ["D3's coefficients for Mo aren't steady in this crystal. As its lengths go from 85% to 102%, their change moves D3's energy by 20 meV per atom, by the program s-dftd3. In our tests of HSE06+D3, crystals in which it moved by over 8 meV per atom typically came out 2% larger in volume than in r²SCAN+rVV10, and others 3% smaller. So this cell and its energy may be false.", "D3's coefficients change steeply with this crystal's size, which may have given it a false cell, energy, modulus or magnetic order."]}}, "run_times": {"this_calculation": ["The learned potential PET-MAD, first guess at the structure, which DFT may not use (104 atoms): 50 s on 4 vCPUs (AMD EPYC).", "r²SCAN+D3 single point, 2 runs (104 atoms): 70 s (36 k-points) and 78 s (8 k-points, spin-polarised) on 16 vCPUs (AMD EPYC).", "r²SCAN+D3 relaxation (104 atoms, 8 k-points, 6 steps): 48 s on 16 vCPUs (AMD EPYC).", "r²SCAN+D3 single point with band energies, 4 runs (104 atoms, 8 k-points): from 61 s (bands at 10 k-points) to 97 s (bands at 43 k-points) on 16 vCPUs, summing to 5.6 min.", "s-dftd3, D3 dispersion energies at several volumes (104 atoms): 2 s on 4 vCPUs (AMD EPYC).", "Together these used 2.4 vCPU-hours."]}}